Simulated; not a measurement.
{"formula": "Na2TlScBr6", "space_group": "R3", "property": "effective masses", "method": {"name": "r²SCAN+rVV10 without spin–orbit coupling or phonons, as the bare bands' conductivity masses, averaged over each edge's carriers at 300 K", "program": "The DFT code and BoltzTraP2 26.3.1"}, "notes": ["A carrier's mass is the harmonic mean over directions.", "The distance to the next band is the least at one k-point, among the states within 0.1 eV of the edge.", "Spin–orbit coupling on its heavy atoms can change the masses markedly.", "Coordinates of k are in the reciprocal axes of the conventional cell.", "The remaining notes are on the crystal's structure and ground state.", "The gap of a halide in r²SCAN+rVV10 is typically 25 to 35% too narrow, by our tests."], "caution": "Some of these results are doubtful; see the notes after them.", "values": {"electron_mass_mₑ": 5.0, "electron_masses_by_direction_mₑ": {"in the ab plane": 5.4, "along c": 4.3}, "electron_density_of_states_mass_mₑ": 8.6, "effective_density_of_conduction_states_at_300_K_per_cm3": 6.3e+20, "conduction_bottom_at": "zone-boundary point k = (0.5, 0, 0.5)", "distance_to_the_next_conduction_band_eV": 0.01, "hole_mass_mₑ": 3.3, "hole_masses_by_direction_mₑ": {"in the ab plane": 2.6, "along c": 6.2}, "hole_density_of_states_mass_mₑ": 10, "effective_density_of_valence_states_at_300_K_per_cm3": 8e+20, "valence_top_at": "near k = (0.17, 0, 0.67)", "distance_to_the_next_valence_band_eV": 0.55}, "structure": {"cell": {"a": 7.299, "c": 20.051}, "sites": [["Na", "3a", 0, 0, 0], ["Na", "3a", 0, 0, 0.4801], ["Tl", "3a", 0, 0, 0.1896], ["Sc", "3a", 0, 0, 0.6703], ["Br", "9b", -0.0001, 0.3041, 0.7428], ["Br", "9b", 0.0465, 0.7386, 0.5878]], "relaxed_in": "r²SCAN+rVV10", "starting_structure": "a calculated one from the Alexandria database"}, "ground_state": {"method": "r²SCAN+rVV10", "program": "dft", "energy_above_hull_meV_per_atom": 39, "magnetic_order": "none"}, "notes_on_the_results": {"notes": ["HSE06 puts the valence top at zone-boundary point k = (0, 0, 1.5), so the holes' masses may differ from these."], "on_the_method": {"known_error": "We have no test on bands as narrow as its electrons' and holes', whose masses depend strongly on the functional, and whose real carriers often hop as small polarons."}}, "run_times": {"this_property": ["r²SCAN+rVV10 single point with band energies, 2 runs (10 atoms, 50 k-points): 12 s (bands at 1 k-point) and 20 s (bands at 36 k-points) on 4 vCPUs (Intel Xeon).", "r²SCAN+rVV10 single point with band energies, 4 runs (10 atoms, 50 k-points): from 18 s to 35 s (both of those: bands at 320 k-points) on 16 vCPUs (Intel Xeon), summing to 1.9 min.", "BoltzTraP2, band interpolation and Boltzmann transport (10 atoms, 4 bands, 530 irreducible k-points): 5 s on 4 vCPUs (Intel Xeon).", "Together these used 32 vCPU-minutes."]}}